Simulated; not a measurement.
{"formula": "CaNi2Sn", "space_group": "Pmma", "property": "electric field gradients and quadrupole couplings", "method": {"name": "r²SCAN", "program": "our DFT code", "known_error": "In our tests on 74 crystals, 83 quadrupole couplings of various elements lay typically 10% from the measured ones, and within 25% four times in five, though small ones can be far off."}, "notes": ["The gradients are for atoms at rest. Vzz is the tensor's principal value of largest size. A coupling is the size of eQVzz/h, for the isotope's tabulated quadrupole moment Q (Stone, IAEA, INDC(NDS)-0833, 2021). A site's number counts its element's sites in the structure's order.", "Spin–orbit coupling is left out, which can move the gradients at and beside Sn. In our tests it moved some heavy elements' by next to nothing, and Bi's in Bi₂Se₃ by over half."], "caution": "Some of these results are doubtful; see the notes after them.", "structure": {"cell": {"a": 5.137, "b": 4.033, "c": 7.021}, "sites": [["Ca", "2e", 0.25, 0, 0.2901], ["Ni", "2b", 0, 0.5, 0], ["Ni", "2e", 0.25, 0, 0.8983], ["Sn", "2f", 0.25, 0.5, 0.6749]], "relaxed_in": "r²SCAN", "starting_structure": "a calculated one from the Alexandria database"}, "values": {"sites": {"Ca": {"Vzz_1e21_V_per_m2": 1.34, "asymmetry": 0.35, "Vzz_axis": "along b", "isotope": "43Ca", "quadrupole_coupling_size_MHz": 1.32, "highest_NQR_line_MHz": 0.28}, "Ni1": {"Vzz_1e21_V_per_m2": -0.6, "asymmetry": 0.57, "isotope": "61Ni", "quadrupole_coupling_size_MHz": 2.35, "highest_NQR_line_MHz": 1.24}, "Ni2": {"Vzz_1e21_V_per_m2": 0.79, "asymmetry": 0.52, "isotope": "61Ni", "quadrupole_coupling_size_MHz": 3.09, "highest_NQR_line_MHz": 1.61}, "Sn": {"Vzz_1e21_V_per_m2": 9.7, "asymmetry": 0.28}}}, "ground_state": {"method": "r²SCAN", "program": "our DFT code", "energy_above_hull_meV_per_atom": 44, "magnetic_order": "none", "kind_of_order_is_decided_in_this_method": false}, "notes_on_the_results": {"notes": ["The gradient at Ni1 and Ni2 is less sure than the known error says. In our repeats of gradients over 0.3 × 10²¹ V/m² that passed our other checks, our DFT code's and VASP's sizes differed by over a quarter at 17 of 48 sites of Ni and 12 of 44 of Ir, against 4% of all others.", "At Ni1, Ni2 and Sn, a coarser mesh of k-points may change the gradient by up to a quarter, or by 0.04 × 10²¹ V/m² where it is small."]}, "run_times": {"this_property": ["Our DFT code, r²SCAN single point with electric field gradients, 2 runs (8 atoms): 36 s (1,296 k-points) and 46 s (2,560 k-points) on 16 vCPUs (Intel Xeon)."]}}